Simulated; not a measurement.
{"formula": "YbPo", "space_group": "Fm-3m", "property": "Seebeck coefficient against doping and temperature", "of": {"carriers": "electrons"}, "method": {"name": "Boltzmann equation at a constant relaxation time, on HSE06's bands with spin–orbit coupling", "program": "The DFT code and BoltzTraP2 26.3.1", "known_error": "In our tests on five undoped semimetals at 300 K, it had the wrong sign in two, and missed the measured coefficients by 8 to 79 μV/K, while it gave another, Fe₂VAl, a false gap of about 1 eV. In later tests with the DFT code on ScAs and WSi₂, whose bands overlap by over 1 eV, it had the right signs, and missed their small coefficients by up to 7 μV/K. Our only test on a doped crystal whose bands overlap by over 0.1 eV in r²SCAN was Cu₃SbSe₄, which is really a semiconductor, and there it missed measured coefficients by up to 370 μV/K. Our tests had bands that were fitted to HSE06's levels at fewer k-points."}, "notes": ["Each mass is that of one parabolic band with as many electrons and the same conductivity or Seebeck coefficient. Those are of the electrons alone, and count the undoped crystal's own among them.", "While one sign of carrier conducts, the coefficient depends on how the relaxation time changes with energy, and not on its length. The second set of values has scattering in proportion to the density of states, which in doped crystals missed measurements by more, nearly always falling short, and sometimes had the wrong sign.", "The highest power factor is sought among the dopings of 10¹⁷ to 10²¹ per cm³ that give the coefficient the carriers' own sign, and leave the Fermi level within 0.5 eV of the gap.", "Doping only moves the Fermi level in the static crystal's bands, which is crude at 10²¹ per cm³. Phonon drag and polarons are left out, and whether the crystal can be so doped or so heated isn't calculated.", "The remaining notes are on the crystal's structure and ground state.", "Nearly all the compounds of Po from which the hull is built are copies of like elements' compounds, so a missing competing phase is likelier than usual.", "r²SCAN binds trivalent Yb too weakly, by about 0.6 eV for each Yb atom beyond its usual error, and divalent YbCl₂ by 0.4, in our tests against measurement. It also puts Yb's filled 4f levels too high, which narrows the gap of a compound of divalent Yb or closes it."], "caution": "Some of these results are doubtful; see the notes after them.", "values": {"net_doping_per_cm3": [1e+18, 1e+19, 1e+20, 1e+21], "seebeck_coefficient_microvolt_per_K": {"300 K": [-444, -250, -91, -23], "600 K": [-425, -337, -156, -46], "900 K": [-162, -333, -203, -68]}, "seebeck_coefficient_with_scattering_by_density_of_states_microvolt_per_K": {"300 K": [-397, -206, -60, -11], "600 K": [-293, -286, -113, -22], "900 K": [-4, -240, -153, -34]}, "conductivity_over_relaxation_time_1e18_per_ohm_m_s": {"300 K": [0.11, 1.1, 10, 81], "600 K": [0.13, 1.0, 9.9, 81], "900 K": [0.56, 1.1, 9.5, 80]}, "undoped_seebeck_coefficient_microvolt_per_K": {"300 K": -90, "600 K": -86, "900 K": -108}, "undoped_seebeck_coefficient_with_scattering_by_density_of_states_microvolt_per_K": {"300 K": 280, "600 K": 121, "900 K": 44}, "undoped_conductivity_over_relaxation_time_1e18_per_ohm_m_s": {"300 K": 0.00035, "600 K": 0.071, "900 K": 0.53}, "undoped_carriers_of_each_sign_per_cm3": {"300 K": 1700000000000000.0, "600 K": 3.7e+17, "900 K": 3.2e+18}, "fermi_level_above_the_conduction_band_bottom_eV": {"300 K": [-0.07, 0.0, 0.11, 0.46], "600 K": [-0.19, -0.07, 0.08, 0.45], "900 K": [-0.24, -0.15, 0.05, 0.44]}, "conductivity_mass_in_electron_masses": {"300 K": [0.26, 0.26, 0.27, 0.35], "600 K": [0.27, 0.27, 0.28, 0.35], "900 K": [0.29, 0.29, 0.3, 0.35]}, "seebeck_mass_in_electron_masses": {"300 K": [0.68, 0.68, 0.69, 0.77], "600 K": [0.69, 0.69, 0.7, 0.77], "900 K": [0.7, 0.7, 0.71, 0.78]}, "highest_power_factor_over_relaxation_time_1e10_W_per_m_K2_s": {"300 K": 9.1, "600 K": 25, "900 K": 44}, "doping_at_that_power_factor_per_cm3": {"300 K": 5e+19, "600 K": 1e+20, "900 K": 3e+20}, "seebeck_coefficient_at_that_power_factor_microvolt_per_K": {"300 K": -133, "600 K": -136, "900 K": -136}, "gap_of_these_bands_eV": 0.45}, "structure": {"cell": {"a": 6.407}, "sites": [["Yb", "4a", 0, 0, 0], ["Po", "4b", 0.5, 0.5, 0.5]], "relaxed_in": "r²SCAN+rVV10", "starting_structure": "a measured one from the Crystallography Open Database"}, "ground_state": {"method": "r²SCAN+rVV10", "program": "dft", "energy_above_hull_meV_per_atom": 0, "magnetic_order": "none"}, "notes_on_the_results": {"notes": ["HSE06's levels were calculated at every k-point. A rough fit to them, from r²SCAN's bands, served only to choose the first of those k-points.", "The bands have a gap of 0.45 eV, against an overlap of 0.13 eV in r²SCAN with spin–orbit coupling. HSE06 places f bands only roughly, so these results would be unreliable if the narrow f bands of Yb lay near a band edge, which this calculation doesn't tell.", "Within 0.3 eV of their bottom, the conduction bands have minima at X (3 valleys). Valleys with a barrier of under 15 meV between them count as one. Where two bands cross, the interpolation can make the crossing look like a valley.", "The sums count the calculated bands' states within 1.2 eV of the band edges, with BoltzTraP2's limit on the Fermi function's argument (fd._FD_XMAX) set to 60. For the second set, our script finds the mean squared velocity at each energy in bins of 0.005 meV, on up to eight randomly shifted k-meshes.", "BoltzTraP2 interpolated the bands from 99 k-points that symmetry leaves distinct, and misses further points near the edges by about 1 meV. As a check, the sums were repeated with those further points in the interpolation, with other random shifts. That changes the given tables of Seebeck coefficients and conductivities by 7% or less, with a coefficient's size taken as at least 86 μV/K and at most 500.", "If the real crystal has a gap, even HSE06 may leave it too narrow or closed, since the structure was relaxed without one, which can move the bonds that set it.", "The undoped crystal's own electrons and holes change the coefficient by 10 μV/K or more up to 10¹⁸ per cm³ at 600 K and up to 10¹⁹ at 900 K, and the second set's often at heavier doping and lower temperature too. Those values hang on the gap, and on giving electrons and holes the same relaxation time.", "The undoped values hang on the gap, and the coefficient above all on the assumption that electrons and holes have the same relaxation time. At 300, 600 and 900 K the two sets disagree even in its sign, so the bands alone don't settle it. At 300 K they hold only for a perfect crystal, since a real one's defects can outnumber so few carriers.", "The remaining notes are on the crystal's structure and ground state.", "Its volume ends 6% smaller than in the measured structure from which it began, which is beyond the usual error."]}, "run_times": {"this_property": ["r²SCAN single point, 2 runs (2 atoms): 7 s (5×5×5 k-mesh) and 18 s (15×15×15 k-mesh) on 4 vCPUs (Intel Xeon).", "r²SCAN single point with band energies, 3 runs (2 atoms, 9×9×9 k-mesh): from 8 s (bands at 11 k-points) to 13 s (bands at 376 k-points) on 4 vCPUs (Intel Xeon), summing to 30 s.", "r²SCAN+SOC single point with band energies, 7 runs (2 atoms, 9×9×9 k-mesh): from 21 s (bands at 4 k-points) to 50 s (bands at 10 k-points) on 4 vCPUs (Intel Xeon), summing to 4.3 min.", "Gaussian-process model of a hybrid's correction to the bands, 5 runs: 1 to 2 s each on 4 vCPUs (AMD EPYC), summing to 7 s.", "HSE06+SOC single point with band energies, 5 runs (2 atoms, 5×5×5 k-mesh, light settings): from 3.1 min (bands at 20 k-points) to 31 min (bands at 135 k-points) on 16 vCPUs, summing to 45 min.", "BoltzTraP2, band interpolation and Boltzmann transport, 2 runs (2 atoms, 7 bands): 23 s (131 irreducible k-points) and 24 s (99 irreducible k-points) on 4 vCPUs (AMD EPYC).", "BoltzTraP2, band interpolation and search for valleys (2 atoms, 7 bands, 99 irreducible k-points): 8 s on 4 vCPUs (AMD EPYC).", "Together these used 12 vCPU-hours."]}}